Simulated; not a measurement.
{"formula": "CuSbS3", "space_group": "R-3", "property": "point defect", "of": {"defect": "Sb on S's site"}, "method": {"name": "r²SCAN+rVV10 supercell at one k-point, searched from several starting structures in PBEsol, corrected for its size, and set against HSE06's band edges", "program": "VASP 6.6.1, with our DFT code for the band edges and the permittivity, and pydefect 0.10.1 for the correction"}, "notes": ["The remaining notes are on the crystal's structure and ground state.", "r²SCAN+rVV10 puts Cu's and Ag's filled d levels too high, so such a compound's gap is typically 0.6 to 1.1 eV too narrow, and can close."], "caution": "Some of these results are doubtful; see the notes after them.", "structure": {"cell": {"a": 6.282, "c": 18.16}, "sites": [["Cu", "6c", 0, 0, 0.0752], ["Sb", "6c", 0, 0, 0.3345], ["S", "18f", 0.0033, 0.3522, 0.9168]], "relaxed_in": "r²SCAN+rVV10", "starting_structure": "a calculated one from the Alexandria database"}, "values": {"host_band_gap_eV": 0.87, "stable_charges": [3, 2, 1, 0], "further_charges_may_be_stable": true, "transition_levels": [{"charges": "+3/+2", "above_valence_band_eV": 0.26, "below_conduction_band_eV": 0.61}, {"charges": "+2/+1", "above_valence_band_eV": 0.41, "below_conduction_band_eV": 0.46}, {"charges": "+1/0", "above_valence_band_eV": 0.77, "below_conduction_band_eV": 0.1, "kind": "probably a shallow donor"}], "formation_energy_with_fermi_level_at_valence_band_top_eV": {"+3": 0.98, "+2": 1.24, "+1": 1.65, "0": 2.42}, "formation_energy_with_fermi_level_in_mid_gap_eV": 2.09, "growth_for_these_energies": {"favours_the_defect": "most", "chemical_potentials_from_elements_at_0_K_eV": {"Sb": -0.76, "S": -0.03}, "in_equilibrium_with": ["the phases into which the crystal would decompose, in its place", "solid CuS₂ from the Materials Project", "solid Sb₂S₃ from the Materials Project", "solid Cu₉Sb₄S₁₂ (structure by analogy)"]}, "unpaired_electrons": {"+3": 0, "+2": 1, "+1": 0, "0": 1}}, "ground_state": {"method": "r²SCAN+rVV10", "program": "our DFT code", "energy_above_hull_meV_per_atom": 38, "magnetic_order": "none"}, "notes_on_the_results": {"notes": ["Charges from +3 to −1 were calculated, in a supercell of 60 atoms whose images lie 11.3 Å apart. There, at one mean-value k-point, away from Γ, VASP relaxed 17 defect structures with PBEsol, and then, with r²SCAN+rVV10, the best at each charge that the defect held. A relaxation stops, often at its first step in the second functional, once it is predicted to gain under 4 meV more in the first or 8 meV in the second, and that gain is counted. One that runs out of steps may have up to 50 meV left. The size correction (after Kumagai and Oba) uses a static permittivity of 7.3 to 18.4 by axis, from our DFT code's perturbation theory with r²SCAN. That functional gives this crystal a direct gap of only 0.34 eV, so the permittivity is a rough one, from a coarse k-mesh that avoids the points of high symmetry.", "Aligned by the mean electrostatic potential, HSE06's valence-band top lies 0.46 eV below r²SCAN+rVV10's, and its conduction-band bottom 0.11 eV above r²SCAN+rVV10's, whose gap is 0.30 eV with the supercell's settings. These values leave out spin–orbit coupling, which narrows the ground state's gap by 0.02 eV. Unless it is said below, a deep level stays put while those edges move, so its depth changes by that edge's shift.", "At a charge of 0 the electron has a wide orbital made of the band's own states, so that electron's energy is counted from the conduction-band bottom, and moves with it from r²SCAN to HSE06.", "At a charge of 0, with one unpaired electron and 34% of the atoms' spin on one Sb, one Cu and one S, it has 2 S at 2.50 to 2.78 Å, 2 Cu at 2.68 to 2.82 Å and 1 Sb at 2.99 Å, where S had 1 Cu at 2.21 Å and 2 Sb at 2.54 Å (of which 1 Sb is now 3.68 Å away), and lies 1.3 Å off the site. At a charge of +1, it has 3 S at 2.48 to 2.95 Å and 2 Cu at 2.65 to 2.89 Å, where S had 1 Cu at 2.21 Å and 2 Sb at 2.54 Å (of which 2 Sb are now 3.52 to 3.98 Å away), and lies 1.5 Å off the site. At a charge of +2, with one unpaired electron and 53% of the atoms' spin on four S and one Sb, it has 3 S at 2.46 to 2.99 Å and 2 Cu at 2.66 to 2.92 Å, where S had 1 Cu at 2.21 Å and 2 Sb at 2.54 Å (of which 2 Sb are now 3.80 to 4.04 Å away), and lies 1.5 Å off the site. At a charge of +3, it has 2 S at 2.44 to 2.48 Å and 2 Cu at 2.65 to 2.95 Å, where S had 1 Cu at 2.21 Å and 2 Sb at 2.54 Å (of which 2 Sb are now 4.03 to 4.10 Å away), and lies 1.5 Å off the site.", "These energies put the crystal 38 meV per atom above its competing phases of other formulas, so it is taken as level with them, which narrows the chemical potentials' range or fixes them.", "That near the valence-band top, and at so high a charge, (+3/+2) may not lie in the gap at all, given the error of the correction for the cell's size.", "With the Fermi level at the valence-band top, the formation energy is 3.41 eV at a charge of −1. By these runs that charge is never stable, and in a larger cell the defect may not keep it.", "The level (+1/0) is probably shallow, since nearly all of its depth is the correction for the cell's size. The level (+3/+2) lies inside r²SCAN's own valence band, and would leave the gap if it moved with that edge to HSE06's. The level (+2/+1) lies inside r²SCAN's own valence band, and would leave the gap if it moved with that edge to HSE06's. The charge +2 is stable by only 0.07 eV, which is within this method's error, so it may not be stable at all. By a count of its electrons this Sb is a single acceptor, with a closed shell at a charge of −1. That misses being stable by no more than this method can err, so it may well be stable. Only the nearest neighbours are listed, so longer bonds may be left out."], "on_the_method": {"known_error": "This sort of defect wasn't checked systematically, but donors' levels deeper than 0.1 eV were 0.4 eV from measured ones on average, and anion vacancies' 0.6 eV; formation energies were 0.5 eV off for Schottky and Frenkel pairs, nearly all in halides, and a like calculation of neutral oxygen vacancies was 0.8 eV off."}}, "run_times": {"this_property": ["Our DFT code, r²SCAN single point, 2 runs (10 atoms): 8 s (4×4×4 k-mesh) and 12 s (200 k-points) on 4 vCPUs (AMD EPYC).", "Our DFT code, r²SCAN single point with band energies (10 atoms, 100 k-points, bands at 112 k-points): 9 s on 16 vCPUs (AMD EPYC).", "Our DFT code, r²SCAN single point with band energies (10 atoms, 100 k-points, bands at 13 k-points): 15 s on 4 vCPUs (AMD EPYC).", "Our DFT code, HSE06 single point with band energies (10 atoms, 81 k-points, bands at 2 k-points): 77 s on 16 vCPUs (AMD EPYC).", "Our DFT code, HSE06 single point (10 atoms, 81 k-points): 57 s on 16 vCPUs (AMD EPYC).", "Our DFT code, r²SCAN single point with band energies (10 atoms, 98 k-points, bands at 4 k-points): 6 s on 4 vCPUs (AMD EPYC).", "Our DFT code, r²SCAN DFPT permittivity and Born charges with their ground state (10 atoms, 50 k-points): 2.4 min on 16 vCPUs (AMD EPYC).", "Our DFT code, r²SCAN DFPT Γ-point phonons with their ground state (10 atoms, 50 k-points): 8.3 min on 16 vCPUs (AMD EPYC).", "pydefect, finite-size charge corrections, 18 runs: 2 to 4 s each on 4 vCPUs (AMD EPYC), summing to 48 s.", "Its runs, timed or not, include those on the perfect crystal, and any on an element, but not those behind its hull of competing phases."]}}